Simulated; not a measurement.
{"material": "amorphous Hf₅₁Ti₄₉ oxide", "nominal_atomic_percent": {"Hf": 17.0, "O": 66.67, "Ti": 16.33}, "how_its_cells_were_made": "The learned potential PET-MAD-S 1.6 cooled 6 melts of about 100 atoms (starting temperature 3700 to 4200 K) at 81 to 280 K/ps, with its pressure corrected to DFT's, to 45% of their starting temperature, and then to 300 K in a few ps. VASP, in r²SCAN+rVV10 without spin, then relaxed each glass's atoms and volume at 0 K. Springs kept the hot anions from pairing. So fast a quench leaves more disorder than a real glass has, and the composition may really crystallise or unmix.", "cell": "Number 6 of 6. One cell's values scatter about the glass's.", "atoms_in_the_cell": {"Hf": 17, "O": 68, "Ti": 17}, "structure": {"method": "A learned potential's quench, last relaxed in r²SCAN+rVV10 by our DFT code.", "cubic_cell_side_angstrom": 10.731, "positions_angstrom": {"Hf": [[7.9, 1.41, 9.1], [10.27, 1.16, 3.47], [3.46, 8.83, 0.27], [5.83, 9.54, 8.42], [9.38, 6.71, 1.61], [1.74, 6.19, 5.0], [9.49, 5.7, 8.73], [6.54, 6.27, 3.94], [3.79, 8.36, 3.83], [1.57, 6.21, 10.68], [6.96, 9.16, 5.4], [6.91, 4.49, 6.88], [8.17, 1.14, 6.0], [1.66, 3.01, 9.31], [0.96, 9.16, 2.24], [2.9, 2.59, 1.63], [8.1, 3.68, 3.07]], "O": [[8.81, 10.09, 4.93], [5.41, 8.31, 0.81], [8.21, 7.49, 5.07], [1.6, 1.62, 3.19], [9.46, 7.82, 8.22], [8.44, 8.76, 0.91], [0.99, 2.43, 0.55], [3.09, 7.88, 5.82], [6.23, 4.75, 2.7], [7.43, 7.06, 2.31], [1.91, 0.75, 6.09], [8.91, 6.7, 10.38], [7.67, 4.63, 4.9], [3.3, 6.75, 0.92], [3.01, 2.93, 5.2], [7.28, 10.27, 7.08], [1.04, 9.26, 7.17], [3.12, 9.29, 2.23], [10.36, 10.73, 1.82], [6.35, 0.39, 4.91], [9.37, 1.66, 10.52], [0.85, 3.08, 7.41], [5.8, 1.05, 8.61], [6.9, 7.91, 9.11], [9.17, 5.5, 3.28], [6.51, 10.53, 2.22], [8.33, 4.33, 1.04], [6.86, 2.92, 9.97], [3.28, 1.84, 10.49], [0.46, 7.66, 1.03], [0.09, 5.17, 1.02], [5.49, 8.54, 6.61], [2.49, 4.56, 10.16], [3.38, 2.6, 8.06], [2.08, 8.13, 9.7], [1.91, 7.49, 3.52], [0.68, 6.39, 8.82], [4.59, 3.57, 1.12], [5.44, 3.35, 6.02], [3.81, 10.37, 7.66], [10.17, 1.6, 5.46], [3.12, 5.46, 6.32], [0.34, 4.83, 4.89], [9.04, 5.15, 6.84], [4.52, 7.5, 8.68], [5.06, 5.16, 7.96], [5.89, 6.19, 5.91], [6.81, 2.44, 2.0], [1.72, 10.21, 0.53], [3.55, 10.2, 4.76], [0.59, 9.95, 4.18], [9.91, 2.85, 2.47], [5.9, 8.46, 3.77], [10.3, 9.6, 9.78], [2.74, 4.47, 2.42], [1.06, 1.01, 8.98], [5.7, 5.57, 0.24], [4.22, 1.58, 3.05], [10.32, 3.98, 9.52], [7.51, 10.23, 9.65], [0.07, 7.18, 5.62], [9.41, 0.91, 7.74], [4.49, 10.14, 9.97], [7.63, 2.62, 7.28], [9.94, 8.14, 3.08], [4.46, 6.39, 3.48], [7.41, 5.34, 8.71], [8.12, 1.85, 4.02]], "Ti": [[9.51, 5.72, 5.14], [4.09, 1.07, 9.02], [0.39, 1.43, 7.11], [10.02, 3.49, 0.61], [3.85, 3.71, 6.63], [0.52, 8.37, 8.64], [4.23, 5.35, 1.86], [6.78, 8.73, 1.78], [2.67, 9.81, 6.43], [6.43, 3.79, 0.68], [4.47, 6.84, 6.92], [10.04, 8.71, 4.74], [0.24, 0.45, 10.64], [8.55, 8.63, 9.79], [2.88, 1.32, 4.46], [6.15, 1.17, 3.22], [5.91, 6.26, 9.33]]}}, "density": {"method": "The volume that VASP's r²SCAN+rVV10 gave after the learned potential's quench.", "known_error": "It was 4% from the measured density (root mean square) in 45 oxide glasses and dense films.", "g_per_cm3": 6.63}, "thermal_conductivity": {"method": "Calculated by the harmonic theory of Allen and Feldman, in r²SCAN+rVV10 without spin, by our plane-wave PAW DFT code. That relaxed the cell's atoms again at its volume, to 0.003 eV/Å, and found its force constants by perturbation theory, at 500 eV and Γ. They were interpolated to 4×4×4 wavevectors, with the long-ranged forces of the Born charges. A mode's diffusivity sums its couplings to the others by the heat flux, and we gave that sum's delta function a Gaussian's standard deviation of 1.2 meV, which is four spacings of the lower half of the modes. The modes have Bose–Einstein statistics, and the structure is frozen at every temperature. Anharmonicity, the long free paths of sound waves, any electrons' heat and a film's interfaces are left out.", "known_error": "It usually reads low, and it failed its check on films. For about 55 bulk oxide glasses at room temperature, it gave a median 0.8 of the measured value, and 0.65 to 1.1 for eight in ten. About a quarter of those were measured as diffusivities, which we multiplied by our own heat capacities. For 19 oxide and nitride films the median was 0.8 too, but that range was 0.5 to 1.6, and it predicted the changes between one laboratory's films no better than assuming none. In–Zn and In–Ga–Zn oxides read 0.45 to 0.75, and no oxide of Hf or Zr could be checked. Other temperatures are nearly unchecked, and the cold values can be much lower still, as Si₃N₄'s was at 100 K.", "at_300_k_w_per_m_k": 0.871, "along_x_y_and_z_at_300_k_w_per_m_k": [0.833, 0.917, 0.862], "by_temperature_w_per_m_k": {"100 K": 0.388, "150 K": 0.561, "200 K": 0.696, "250 K": 0.797, "300 K": 0.871, "400 K": 0.965, "500 K": 1.02, "600 K": 1.05}}, "dielectric_response": {"method": "Perturbation theory in r²SCAN+rVV10 by our DFT code, on a shifted 2×2×2 mesh, with the ions' part from the harmonic modes at Γ. One soft mode can dominate that part in a cell.", "known_error": "These weren't themselves checked against measurements. In 356 oxide cells both constants were a median 2% above those of a method in VASP, whose static constant erred by about 25% against measured oxides. That one was 1.6 to 1.8 times too high for five of nine films with much La or Zr, and only 0.4 to 0.6 of the four highest measured constants, those of Nb₂O₅, SrTa₂O₆, LaLuO₃ and a bismuth borate.", "electronic_dielectric_constant": 4.74, "static_dielectric_constant": 21.8, "mean_born_charges_e": {"Hf": 5.15, "O": -2.51, "Ti": 4.88}}, "notes_on_the_results": {"remarks": ["1 of the 6 melts showed Bragg peaks at first, and ended amorphous only when cooled again, faster."]}, "run_times": ["r²SCAN+rVV10 relaxation, perturbation theory with a field and Allen–Feldman sums in our DFT code (102 atoms): 668 s on 16 vCPUs (AMD EPYC)."]}